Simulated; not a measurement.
{"formula": "MnSn3", "space_group": "Cmce", "property": "surface energy and work function", "of": {"face": "(1 1 0)", "termination": "Sn, with MnSn2 at 0.51 Å beneath it as cut"}, "method": {"name": "r²SCAN on a slab", "program": "dft"}, "notes": ["The cut breaks 15.7 Sn–Sn (3.21 to 3.42 Å) and 12.6 Mn–Sn (2.79 to 2.85 Å) bonds per nm², for the two new faces together.", "The slab is bare and stoichiometric. A learned potential (PET-OMat) chose its cut and starting positions, from which r²SCAN relaxed it.", "The values leave out spin–orbit coupling.", "The remaining notes are on the crystal's structure and ground state.", "r²SCAN puts grey tin, the reference for Sn, about 0.1 eV per atom too far below white tin, the metal (against the real difference in Mehl et al., arXiv:2010.07168). So a metal's formation energy can be about 0.1 eV too high for each Sn atom, as our fit to measured intermetallics also finds, with a wide scatter. That changes its energy above the hull only where elemental Sn is a competing phase.", "r²SCAN can give a metal moments that are too large, or that the real one lacks, and can choose the wrong order."], "caution": "Some of these results are doubtful; see the notes after them.", "structure": {"cell": {"a": 18.506, "b": 6.426, "c": 6.488}, "sites": [["Mn", "8d", 0.082, 0, 0], ["Sn", "8f", 0, 0.1646, 0.3324], ["Sn", "16g", 0.1697, 0.256, 0.752]], "relaxed_in": "r²SCAN", "starting_structure": "a guess, made by putting other elements into another crystal's structure, and relaxing or resizing it with learned potentials", "slab": {"atoms": 32, "thickness_A": 12.1, "surface_cell": {"a": 6.49, "b": 9.79, "gamma": 90.0}}}, "values": {"surface_energy_J_per_m2": null, "work_function_eV": null}, "ground_state": {"method": "r²SCAN", "program": "dft", "energy_above_hull_meV_per_atom": 73, "magnetic_order": "antiferromagnetic"}, "notes_on_the_results": {"notes": ["More than 3.5 Å below the face, neighbouring atoms move 0.5 Å against each other as the slab relaxes, so it may no longer be a piece of this crystal. So its figures are unreliable, and none is given as a value.", "The remaining notes are on the crystal's structure and ground state.", "Against the structure on which the magnetic orders were first compared, the lowest one's relaxation strains the crystal by up to 1.3% and shifts atoms by up to 0.08 Å."], "on_the_method": {"known_error": "None applies, since it gives no value."}}, "run_times": {"this_property": ["The learned potential PET-OMat, first guess at the structure, which DFT may not use (16 atoms): 11 s on 4 vCPUs (AMD EPYC).", "The learned potential PET-OMat, screening and relaxations of candidate slabs, 3 runs (at most 96 atoms): from 92 s (1 face) to 5.2 min (14 faces) on 16 vCPUs (AMD EPYC), summing to 8.3 min.", "r²SCAN relaxation in a fixed cell, 5 runs (spin-polarised, cell with vacuum): from 2.4 min (32 atoms, 24 k-points, 9 steps) to 16 min (64 atoms, 12 k-points, 8 steps) on 16 vCPUs, summing to 32 min.", "r²SCAN single point, 10 runs (spin-polarised): from 76 s (16 atoms, 594 k-points) to 8.7 min (64 atoms, 30 k-points, cell with vacuum) on 16 vCPUs, summing to 33 min.", "Together these used 20 vCPU-hours.", "These runs were for 5 cuts of its faces together."]}}